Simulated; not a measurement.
{"formula": "La2Ni4PtAs3", "space_group": "P-4m2", "property": "Bader charges", "method": {"name": "r²SCAN, with Bader's analysis of the density", "program": "our DFT code", "known_error": "In our tests on over 100 crystals, our DFT code's and VASP's mean charges of an element differed by 0.01 e in the median, and by about 0.3 e at most, in perchlorates, where our DFT code's match a calculation with all the electrons."}, "notes": ["Sites are numbered by element in the order of the structure's list, and are given only where an element's atoms differ by 0.05 e or more.", "A Bader charge is not an oxidation state: in a salt it's usually smaller, and in an alloy it also counts how the atoms share the space.", "Our own script averages the atoms' charges, and gives any maximum of the density on a bond between two like atoms of a non-metal or metalloid to those atoms.", "Electrons between the atoms, as in an electride, count as an atom's unless the density has a maximum there.", "The values leave out spin–orbit coupling."], "structure": {"cell": {"a": 4.201, "c": 9.682}, "sites": [["La", "2g", 0, 0.5, 0.248], ["Ni", "1a", 0, 0, 0], ["Ni", "1b", 0.5, 0.5, 0], ["Ni", "2g", 0, 0.5, 0.6324], ["Pt", "1c", 0.5, 0.5, 0.5], ["As", "1d", 0, 0, 0.5], ["As", "2g", 0, 0.5, 0.8754]], "relaxed_in": "r²SCAN", "starting_structure": "a calculated one from the Alexandria database"}, "values": {"mean_charges_e": {"La": 1.59, "Ni": -0.09, "Pt": -0.85, "As": -0.66}, "charges_of_unlike_sites_e": {"As1": -0.45, "As2": -0.76}, "mean_basin_volumes_Å3": {"La": 20.1, "Ni": 13.1, "Pt": 20.5, "As": 19.3}}, "ground_state": {"method": "r²SCAN", "program": "our DFT code", "energy_above_hull_meV_per_atom": 79, "magnetic_order": "none"}, "run_times": {"this_property": ["Our DFT code, r²SCAN single point with Bader charges (10 atoms, 576 k-points): 62 s on 4 vCPUs (AMD EPYC)."]}}